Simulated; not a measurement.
{"formula": "YbRu2Ge2", "space_group": "I4/mmm", "property": "magnetic ground state among collinear orders", "method": {"name": "r²SCAN", "program": "dft", "known_error": "On compounds of Ce, Yb and the actinides in our tests, it told rightly whether a magnet has a net moment or is an antiferromagnet in 29 of 41, and gave moments to 30 of 43 that have no magnetic order."}, "notes": ["The moments are spins alone, and a site's is that within a sphere whose radius is about 0.4 of its atom's shortest bond.", "The values with spin–orbit coupling rest on a further run, with no atom moved and the spins started along c. All the others leave it out.", "r²SCAN binds trivalent Yb too weakly, by about 0.6 eV for each Yb atom beyond its usual error, and divalent YbCl₂ by 0.4, in our tests against measurement. It also puts Yb's filled 4f levels too high, which narrows the gap of a compound of divalent Yb or closes it."], "caution": "Some of these results are doubtful; see the notes after them.", "structure": {"cell": {"a": 4.237, "c": 9.861}, "sites": [["Yb", "2a", 0, 0, 0], ["Ru", "4d", 0, 0.5, 0.25], ["Ge", "4e", 0, 0, 0.3685]], "relaxed_in": "r²SCAN", "starting_structure": "a calculated one from the Materials Project"}, "values": {"magnetic_order": "antiferromagnetic", "kind_of_order_is_decided_in_this_method": true, "net_moment_μB_per_formula_unit": 0.0, "site_moments_μB": {"Yb": [0.31, -0.31]}, "with_spin_orbit": {"sizes_of_spin_moments_μB": {"Yb": 0.2}}, "without_it_on_the_same_k_points": {"sizes_of_spin_moments_μB": {"Yb": 0.3}}, "list_of_orders": [{"order": "the ground state's order (spins opposed in half of the Yb–Yb pairs at 4.24 Å and half at 5.77 Å)", "energy_meV_per_magnetic_atom": -6.0}, {"order": "parallel spins", "energy_meV_per_magnetic_atom": 0}, {"order": "spins opposed in all of the Yb–Yb pairs at 4.24 Å and half at 5.77 Å", "energy_meV_per_magnetic_atom": 1.1}, {"order": "spins opposed in none of the Yb–Yb pairs at 4.24 Å and all at 5.77 Å", "energy_meV_per_magnetic_atom": 2.2}]}, "measured": ["The measured magnetic order of its Yb atoms is antiferromagnetic, incommensurate, with k = (0.352, 0, 0), at 1.9 K, by neutron diffraction, on a polycrystal (Jeevan et al., arXiv:1110.4215, 2011).", "The measured ordered moment of its Yb atoms is 2.9 ± 0.3 μB, the maximum of a sine-wave modulation, at 1.9 K, by neutron diffraction, on a polycrystal (Jeevan et al., arXiv:1110.4215, 2011). In Yb the orbital moment adds to the spin and is the larger, so the measured moment can't be compared with a calculated spin, and any nearness of the two is chance.", "A real order can be non-collinear, or repeat over a longer distance than any of the few arrangements that are calculated.", "An ordered moment that is measured by neutrons includes the orbital part, and in an antiferromagnet is lowered by zero-point fluctuations of the spins, while a calculated one is the spin within a sphere."], "ground_state": {"method": "r²SCAN", "program": "dft", "energy_above_hull_meV_per_atom": 0}, "notes_on_the_results": {"notes": ["By their coarse meshes of k-points, the list's energies can be several meV off.", "Spins are opposed in half of the Yb–Yb pairs at 4.24 Å and in half at 5.77 Å. The spins form alternating (101) layers, 3.9 Å apart. DFT often gives a metal weak moments that the real one lacks, so this one's may not be real.", "This is the lowest state found from five collinear starts. The list's distances and energies, per Yb, are from rougher runs with fewer k-points, on the structure relaxed from parallel spins. With the full k-points, and relaxed only where that promised a gain, this state lies 4.5 meV per Yb below parallel spins. Relaxing this order promised next to no gain, so its structure is the one to which the parallel start relaxed. The list leaves out the state without moments, which lies at +5.7.", "Spin–orbit coupling takes the ground state's density of states at the Fermi level from 1.13 to 1.65 per eV per atom. So large a change may come from a sharp peak, and is then unreliable."]}}